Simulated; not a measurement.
{"formula": "LaYRh6B4", "space_group": "Pmmm", "property": "electric field gradients and quadrupole couplings", "method": {"name": "r²SCAN", "program": "dft", "known_error": "In our tests on 74 crystals, 83 quadrupole couplings of various elements lay typically 10% from the measured ones, and within 25% four times in five, though small ones can be far off."}, "notes": ["The gradients are for atoms at rest. Vzz is the tensor's principal value of largest size. A coupling is the size of eQVzz/h, for the isotope's tabulated quadrupole moment Q (Stone, IAEA, INDC(NDS)-0833, 2021). A site's number counts its element's sites in the structure's order."], "caution": "Some of these results are doubtful; see the notes after them.", "values": {"sites": {"La": {"Vzz_1e21_V_per_m2": 36.3, "asymmetry": 0.0, "isotope": "139La", "quadrupole_coupling_size_MHz": 181, "highest_NQR_line_MHz": 38.7}, "Y": {"Vzz_1e21_V_per_m2": 9.23, "asymmetry": 0.09}, "Rh1": {"Vzz_1e21_V_per_m2": 6.7, "asymmetry": 0.48}, "Rh2": {"Vzz_1e21_V_per_m2": -5.33, "asymmetry": 0.01}, "Rh3": {"Vzz_1e21_V_per_m2": -4.96, "asymmetry": 1.0}, "B1": {"Vzz_1e21_V_per_m2": -0.35, "asymmetry": 0.09, "Vzz_axis": "along a", "isotope": "11B", "quadrupole_coupling_size_MHz": 0.346, "highest_NQR_line_MHz": 0.173}, "B2": {"Vzz_1e21_V_per_m2": -0.27, "asymmetry": 0.1, "Vzz_axis": "along a", "isotope": "11B", "quadrupole_coupling_size_MHz": 0.27, "highest_NQR_line_MHz": 0.135}}}, "structure": {"cell": {"a": 3.118, "b": 5.447, "c": 9.44}, "sites": [["La", "1a", 0, 0, 0], ["Y", "1g", 0, 0.5, 0.5], ["Rh", "1d", 0.5, 0, 0.5], ["Rh", "1f", 0.5, 0.5, 0], ["Rh", "4v", 0.5, 0.2531, 0.255], ["B", "2q", 0, 0, 0.3342], ["B", "2r", 0, 0.5, 0.1677]], "relaxed_in": "r²SCAN", "starting_structure": "a calculated one from the Materials Project"}, "ground_state": {"method": "r²SCAN", "program": "dft", "energy_above_hull_meV_per_atom": 20, "magnetic_order": "none"}, "notes_on_the_results": {"notes": ["By Löwdin's projections, B1's p orbital along the axis of Vzz holds 0.86 electrons, and the two across it 0.82 each on average; B2's p orbital along the axis of Vzz holds 0.85 electrons, and the two across it 0.82 each on average. These counts move charge from anions to cations, so they compare only between sites with like neighbours, and to about 0.03 electron. In our tests an imbalance of under 0.2 electron followed the gradient poorly.", "At La, Y, Rh1, Rh2 and Rh3, a coarser mesh of k-points may change the gradient by up to a quarter, or by 0.04 × 10²¹ V/m² where it is small.", "Where the asymmetry is near 1, Vzz's sign and axis say little."]}, "run_times": {"this_property": ["r²SCAN single point with electric field gradients (12 atoms, 1,170 k-points): 11 s on 16 vCPUs (AMD EPYC).", "r²SCAN single point with electric field gradients (12 atoms, 560 k-points): 30 s on 4 vCPUs (AMD EPYC).", "r²SCAN single point (12 atoms, 560 k-points): 37 s on 4 vCPUs (AMD EPYC).", "Together these used 7.4 vCPU-minutes."]}}